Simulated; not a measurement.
{"material": "amorphous La₀.₆Si₀.₄O₁.₇ on GaN", "family": "amorphous insulators on GaN and silicon carbide", "design": {"channel": "GaN", "host": "La", "guest": "Si", "share": 0.4, "nitrogen": 0}, "what": "band alignment of amorphous La₀.₆Si₀.₄O₁.₇ on GaN(0001)", "method": "The line-up is the mean of 10 stacks in r²SCAN, and the insulator's edges are the median of 6 vibrating cells in dielectric-dependent PBE0. All were quenched with the learned potential PET-MAD. The channel's edges are HSE06's, with spin–orbit coupling. The code is our DFT code, but for the channel's lattice and spin–orbit shift and the permittivity, which are VASP's. The interfaces are abrupt, with no interlayer. A stack has a gap if r²SCAN gives it over 0.3 eV at its one k-point. The others are averaged in, and the barriers are unsound if they are the majority. The optical permittivity is from r²SCAN in VASP.", "check_against_measurements": {"summary": "Barriers for holes were compared with 18 photoemission values from three groups, mostly of simple oxides on GaN. A change of insulator within one group's values was 0.63 eV off, against 1.03 eV for predicting no change, but among the metal oxides alone it was hardly better than predicting no change. Barriers for electrons failed the same check (1.6 eV off, no better than no change), and oxynitrides, the interface's own dipole and the other properties are unchecked.", "properties": {"barrier for holes": {"bar": "missed, with an error in a change of 0.63 eV, where 0.5 was allowed and predicting no change gives 1.03", "least_change_taken_as_resolved": "0.65 eV"}}, "failed": {"barrier for electrons": "an error in a change of 1.63 eV, against a bar of 0.50 and 1.60 for predicting no change"}}, "known_limit": "Against 12 measured cases on GaN and SiC, ten of this method's conduction edges were within about 0.8 eV, as often high as low. MgO's was about 3 eV too low, and that of an oxide of Al and Ti 1.5 eV too high. So a change in the barrier for electrons between insulators was no better than predicting none.", "caveats": ["By our own rule, a cell is partly crystallised if its cations' strongest Bragg peak is over half a perfect crystal's. Glassy ones have 0.15 to 0.4 of it, and some lie between.", "The hybrid's gaps of these glasses can miss those of real films by about 2 eV either way. Silica's is 9.9 eV against a measured 8.9 (Afanas'ev and Stesmans, 2000), and MgO's barriers on GaN are 2.3 eV for holes and 0.1 for electrons, against a measured 1.2 and 2.8 (Supardan and colleagues, 2019)."], "against_photoemission": "This very pair wasn't compared. In the check's La₂O₃ on GaN, the barrier for holes is 0.97 eV below one group's measured value. This design may miss by another amount.", "percent_of_stacks_with_a_gap": 100.0, "channel_gap_ev": 3.154, "values": {"electron_barrier_ev": 2.568, "hole_barrier_ev": 0.787, "insulator_gap_ev": 6.51, "density_g_cm3": 4.93, "optical_permittivity": 3.391}, "standard_errors_of_sampling": {"electron_barrier_ev": 0.093, "hole_barrier_ev": 0.082, "insulator_gap_ev": 0.08, "density_g_cm3": 0.018, "optical_permittivity": 0.02}, "partly_crystallised_but_counted_with_the_rest": {"stacks": "0 of 10", "cells_of_the_glass": "0 of 6"}, "definitions": "The barrier for holes is the channel's valence edge less the insulator's, and that for electrons is the insulator's conduction edge less the channel's. By our own rule, the glass's valence edge passes over one filled level for every 20 anions, which in oxides usually puts it 0.2 to 0.7 eV under the highest, and with nitrogen can put it further. Its conduction edge passes over up to as many empty levels that are spread over fewer than ten atoms.", "run_times": ["r²SCAN and HSE06 on the channel's crystal in our DFT code (4 atoms): 11 s on 16 vCPUs (Intel Xeon).", "melt, quench and vibrations of the glass with PET-MAD, 6 runs (100 atoms): 1,531 to 2,599 s each on 4 vCPUs (AMD EPYC).", "r²SCAN relaxation of the glass in our DFT code, 6 runs (100 atoms): 172 to 604 s each on 16 vCPUs (AMD EPYC, Intel Xeon).", "levels of the glass in our DFT code, once with HSE06 and twice with dielectric-dependent PBE0, 6 runs (100 atoms): 292 to 605 s each on 16 vCPUs (AMD EPYC, Intel Xeon).", "melt and quench of the insulator on the channel with PET-MAD, 10 runs (285 atoms): 724 to 1,860 s each on 16 vCPUs (AMD EPYC, Intel Xeon).", "r²SCAN relaxation of the stack in our DFT code, 10 runs (375 atoms): 488 to 1,026 s each on 16 vCPUs (AMD EPYC, Intel Xeon)."]}